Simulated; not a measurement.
{"formula": "Cs6ReP4", "space_group": "P6_3mc", "property": "electric field gradients and quadrupole couplings", "method": {"name": "r²SCAN+rVV10", "program": "dft", "known_error": "In our tests on 74 crystals, none a known magnet or with a U, 83 quadrupole couplings lay typically 10% from the measured ones, but small ones can be far off, and in four salts with nearly degenerate d orbitals Fe's Mössbauer splittings were mostly 1.6 to 3 times too large."}, "notes": ["The gradients are for atoms at rest. Vzz is the tensor's principal value of largest size. A coupling is the size of eQVzz/h, for the isotope's tabulated quadrupole moment Q (Stone, IAEA, INDC(NDS)-0833, 2021). A site's number counts its element's sites in the structure's order. The gradients are calculated with harder PAW data than usual, which can change the gradients at elements other than Re by about a tenth.", "Spin–orbit coupling is left out, which can move the gradients at and beside Re. In our tests it moved some heavy elements' by next to nothing, and Bi's in Bi₂Se₃ by over half.", "The gradients are those of the magnetic state, whose order, uneven filling of the orbitals or slight distortion can give a site a gradient or an asymmetry that the structure's symmetry forbids. Where it makes a site's atoms differ, the largest is given. An NQR line leaves out the hyperfine field of that order, which would split it."], "caution": "The crystal's structure or ground state is in some doubt; see the notes after the results.", "values": {"sites": {"Cs1": {"Vzz_1e21_V_per_m2": 4.88, "asymmetry": 0.77, "isotope": "133Cs", "quadrupole_coupling_size_MHz": 0.405, "highest_NQR_line_MHz": 0.081}, "Cs2": {"Vzz_1e21_V_per_m2": -13.4, "asymmetry": 0.1, "isotope": "133Cs", "quadrupole_coupling_size_MHz": 1.11, "highest_NQR_line_MHz": 0.238}, "Re": {"Vzz_1e21_V_per_m2": -1.04, "asymmetry": 0.0, "Vzz_axis": "along c (towards a neighbouring P)", "isotope": "187Re", "quadrupole_coupling_size_MHz": 49.0, "highest_NQR_line_MHz": 14.7}, "P1": {"Vzz_1e21_V_per_m2": -2.0, "asymmetry": 0.0}, "P2": {"Vzz_1e21_V_per_m2": -1.72, "asymmetry": 0.49}}}, "structure": {"cell": {"a": 10.758, "c": 8.544}, "sites": [["Cs", "6c", 0.1429, 0.8571, 0], ["Cs", "6c", 0.4636, 0.5364, 0.3095], ["Re", "2b", "1/3", "2/3", 0.709], ["P", "2b", "1/3", "2/3", 0.9739], ["P", "6c", 0.2187, 0.7813, 0.6241]], "relaxed_in": "r²SCAN+rVV10", "starting_structure": "a calculated one from the Alexandria database"}, "ground_state": {"method": "r²SCAN+rVV10", "program": "dft", "energy_above_hull_meV_per_atom": 0, "magnetic_order": "ferromagnetic", "kind_of_order_is_decided_in_this_method": false}, "notes_on_the_results": {"notes": ["By Löwdin's projections, Re's d orbitals hold 5.77 electrons, and dxy + dx²−y² − (dxz + dyz)/2 − dz² is −0.03, with z along the axis of Vzz. These counts move charge from anions to cations, so they compare only between sites with like neighbours, and to about 0.03 electron. A positive imbalance makes Vzz more positive, but uneven p orbitals, which aren't counted, often outweigh it.", "At Cs1, Cs2, P1 and P2, a coarser mesh of k-points may change the gradient by up to a quarter, or by 0.04 × 10²¹ V/m² where it is small.", "The remaining notes are on the crystal's structure and ground state.", "The magnetic order is undecided, since a rougher run with opposed spins, which are slight within the atomic spheres, ended near or below parallel spins and wasn't followed up. DFT often gives a metal weak moments that the real one lacks, so this one's may not be real.", "The ground state's Fermi level lies about 0.5 eV above a gap of about 0.4 eV, with 2 electrons between them for every 22 atoms."]}, "run_times": {"this_property": ["r²SCAN+rVV10 single point with electric field gradients, 2 runs (22 atoms, spin-polarised, 800 eV cutoff): 9.8 min (150 k-points) and 25 min (288 k-points) on 16 vCPUs (Intel Xeon).", "r²SCAN+rVV10 single point, 2 runs (22 atoms, 150 k-points, spin-polarised): 4.2 to 4.6 min each on 16 vCPUs (Intel Xeon).", "Together these used 12 vCPU-hours."]}}